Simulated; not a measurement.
{"series": "Core levels after a step on several surfaces: first MgCp₂ binds at X–H and loses Cp as CpH; and in this step O₃ adds across a C–C bond of the grafted group's Cp", "what_changes": "the surface", "about": "These values are gathered from the members' own records, and the series may have further members that aren't given here. A pair of members is compared in the methods that have both. The methods disagree on it if two put it in opposite orders, each by more than any stated margin, and it's otherwise too close to tell if one is within that margin. Signs are counted likewise. A percentage is null where the mean size is within the margin. Agreement between methods doesn't show that they're right.", "quantities": [{"quantity": "Mg 2p3/2 binding energy from the clean face's vacuum level, in eV", "methods_and_checks": ["Plane-wave PAW DFT in VASP 6.6.1, as the difference of total energies with and without a core hole, corrected on a surface for the hole's periodic images. Each functional takes the same structure, which r²SCAN+rVV10 in our DFT code relaxed, mostly from a learned potential's proposal. Each element's binding energies are tied to one measured line, so the functionals' agreement on their size shows little, and it's their changes between members that test them. The runs have a frozen core, and on our test molecules r²SCAN's 2p shifts of Al, Si, P and S were on average 6 to 7% larger than all-electron PySCF's, by up to 0.6 eV, and some metals' were off by as large a share or more. A small shift whose initial- and final-state parts nearly cancel can be off by a larger one. A member with unlike atoms of an element gives the sort that its note names. Unless the quantity names an element, that atom can be of another element from one member to the next, as the one that binds comes first. Outside metals each face has its own zero, its vacuum level, so a change of binding energy between faces includes that of their potentials, and spectra wouldn't show it as it stands. Members can differ in their site and coverage, and their own records have the known errors."], "members": [{"member": "hydroxylated MgO(111), with 13.1 bridging OH per nm²", "note": "2p3/2 of Mg in C5H5MgO3, bonded to C, and to 3 O of the surface; its sort is unchecked against measurements", "r²SCAN": 52.17, "HSE06": 52.21, "PBEsol": 52.05}, {"member": "α-cristobalite SiO₂(101) with 4.9 single silanols per nm²", "note": "2p3/2 of Mg in C5H5MgO3, bonded to C and O, and to 4 O of the surface; its own record has a doubt; its sort is unchecked against measurements", "r²SCAN": 55.99, "HSE06": 56.1, "PBEsol": 55.8}], "agreement": {"margin": 0.1, "all methods": {"on_each_member's_sign": {"agree": 2, "disagree": 0}, "on_each_pair's_order": {"agree": 1, "disagree": 0}}, "HSE06 against r²SCAN": {"on_each_member's_sign": {"agree": 2, "disagree": 0}, "on_each_pair's_order": {"agree": 1, "disagree": 0}, "mean_difference": 0.075, "mean_absolute_difference_as_percent_of_the_mean_size": 0.1, "mean_absolute_difference_in_changes_between_members_as_percent_of_their_mean_size": 1.8}, "PBEsol against r²SCAN": {"on_each_member's_sign": {"agree": 2, "disagree": 0}, "on_each_pair's_order": {"agree": 1, "disagree": 0}, "mean_difference": -0.155, "mean_absolute_difference_as_percent_of_the_mean_size": 0.3, "mean_absolute_difference_in_changes_between_members_as_percent_of_their_mean_size": 1.8}}}, {"quantity": "O 1s binding energy from the clean face's vacuum level, in eV", "methods_and_checks": ["Plane-wave PAW DFT in VASP 6.6.1, as the difference of total energies with and without a core hole, corrected on a surface for the hole's periodic images. Each functional takes the same structure, which r²SCAN+rVV10 in our DFT code relaxed, mostly from a learned potential's proposal. Each element's binding energies are tied to one measured line, so the functionals' agreement on their size shows little, and it's their changes between members that test them. The runs have a frozen core, and on our test molecules r²SCAN's 2p shifts of Al, Si, P and S were on average 6 to 7% larger than all-electron PySCF's, by up to 0.6 eV, and some metals' were off by as large a share or more. A small shift whose initial- and final-state parts nearly cancel can be off by a larger one. A member with unlike atoms of an element gives the sort that its note names. Unless the quantity names an element, that atom can be of another element from one member to the next, as the one that binds comes first. Outside metals each face has its own zero, its vacuum level, so a change of binding energy between faces includes that of their potentials, and spectra wouldn't show it as it stands. Members can differ in their site and coverage, and their own records have the known errors."], "members": [{"member": "hydroxylated MgO(111), with 13.1 bridging OH per nm²", "note": "1s of O in C5H5MgO3, bonded to C and O; its own record has a doubt; its sort is unchecked against measurements. Its energy was slow to settle, probably as electrons drifted into a level that the hole pulls down, so every functional's value may include some or all of that transfer.", "r²SCAN": 536.15, "HSE06": 536.33, "PBEsol": 536.22}, {"member": "α-cristobalite SiO₂(101) with 4.9 single silanols per nm²", "note": "1s of O in C5H5MgO3, bonded to O, C and Mg; its own record has a doubt; its sort is unchecked against measurements. Its energy was slow to settle, probably as electrons drifted into a level that the hole pulls down, so every functional's value may include some or all of that transfer.", "HSE06": 539.42, "PBEsol": 539.22}]}, {"quantity": "C 1s binding energy from the clean face's vacuum level, in eV", "methods_and_checks": ["Plane-wave PAW DFT in VASP 6.6.1, as the difference of total energies with and without a core hole, corrected on a surface for the hole's periodic images. Each functional takes the same structure, which r²SCAN+rVV10 in our DFT code relaxed, mostly from a learned potential's proposal. Each element's binding energies are tied to one measured line, so the functionals' agreement on their size shows little, and it's their changes between members that test them. The runs have a frozen core, and on our test molecules r²SCAN's 2p shifts of Al, Si, P and S were on average 6 to 7% larger than all-electron PySCF's, by up to 0.6 eV, and some metals' were off by as large a share or more. A small shift whose initial- and final-state parts nearly cancel can be off by a larger one. A member with unlike atoms of an element gives the sort that its note names. Unless the quantity names an element, that atom can be of another element from one member to the next, as the one that binds comes first. Outside metals each face has its own zero, its vacuum level, so a change of binding energy between faces includes that of their potentials, and spectra wouldn't show it as it stands. Members can differ in their site and coverage, and their own records have the known errors."], "members": [{"member": "hydroxylated MgO(111), with 13.1 bridging OH per nm²", "note": "1s of C in C5H5MgO3, bonded to H, O and 2 C; its sort is unchecked against measurements", "r²SCAN": 289.33, "HSE06": 289.46, "PBEsol": 289.37}, {"member": "α-cristobalite SiO₂(101) with 4.9 single silanols per nm²", "note": "1s of C in C5H5MgO3, bonded to H, 2 C and Mg; its own record has a doubt; its sort is unchecked against measurements", "r²SCAN": 289.12, "HSE06": 289.12, "PBEsol": 289.32}], "agreement": {"margin": 0.1, "all methods": {"on_each_member's_sign": {"agree": 2, "disagree": 0}, "on_each_pair's_order": {"agree": 0, "disagree": 0, "too_close_to_tell": 1}}, "HSE06 against r²SCAN": {"on_each_member's_sign": {"agree": 2, "disagree": 0}, "on_each_pair's_order": {"agree": 1, "disagree": 0}, "mean_difference": 0.065, "mean_absolute_difference_as_percent_of_the_mean_size": 0.0, "mean_absolute_difference_in_changes_between_members_as_percent_of_their_mean_size": 61.9}, "PBEsol against r²SCAN": {"on_each_member's_sign": {"agree": 2, "disagree": 0}, "on_each_pair's_order": {"agree": 0, "disagree": 0, "too_close_to_tell": 1}, "mean_difference": 0.12, "mean_absolute_difference_as_percent_of_the_mean_size": 0.0, "mean_absolute_difference_in_changes_between_members_as_percent_of_their_mean_size": 76.2}}}, {"quantity": "shift from the substrate's own line, of a surface atom that the species has changed, in eV", "methods_and_checks": ["Plane-wave PAW DFT in VASP 6.6.1, as the difference of total energies with and without a core hole, corrected on a surface for the hole's periodic images. Each functional takes the same structure, which r²SCAN+rVV10 in our DFT code relaxed, mostly from a learned potential's proposal. Each element's binding energies are tied to one measured line, so the functionals' agreement on their size shows little, and it's their changes between members that test them. The runs have a frozen core, and on our test molecules r²SCAN's 2p shifts of Al, Si, P and S were on average 6 to 7% larger than all-electron PySCF's, by up to 0.6 eV, and some metals' were off by as large a share or more. A small shift whose initial- and final-state parts nearly cancel can be off by a larger one. A member with unlike atoms of an element gives the sort that its note names. Unless the quantity names an element, that atom can be of another element from one member to the next, as the one that binds comes first. Outside metals each face has its own zero, its vacuum level, so a change of binding energy between faces includes that of their potentials, and spectra wouldn't show it as it stands. Members can differ in their site and coverage, and their own records have the known errors."], "members": [{"member": "hydroxylated MgO(111), with 13.1 bridging OH per nm²", "note": "1s of surface O bonded to 3 Mg, and to Mg of the species; its sort is unchecked against measurements", "r²SCAN": -0.84, "HSE06": -0.82, "PBEsol": -0.82}, {"member": "α-cristobalite SiO₂(101) with 4.9 single silanols per nm²", "note": "1s of surface O bonded to Si, and to Mg of the species; its own record has a doubt; its sort is unchecked against measurements", "r²SCAN": -2.41, "HSE06": -2.46, "PBEsol": -2.32}], "agreement": {"margin": 0.1, "all methods": {"on_each_member's_sign": {"agree": 2, "disagree": 0}, "on_each_pair's_order": {"agree": 1, "disagree": 0}}, "HSE06 against r²SCAN": {"on_each_member's_sign": {"agree": 2, "disagree": 0}, "on_each_pair's_order": {"agree": 1, "disagree": 0}, "mean_difference": -0.015, "mean_absolute_difference_as_percent_of_the_mean_size": 2.2, "mean_absolute_difference_in_changes_between_members_as_percent_of_their_mean_size": 4.5}, "PBEsol against r²SCAN": {"on_each_member's_sign": {"agree": 2, "disagree": 0}, "on_each_pair's_order": {"agree": 1, "disagree": 0}, "mean_difference": 0.055, "mean_absolute_difference_as_percent_of_the_mean_size": 3.4, "mean_absolute_difference_in_changes_between_members_as_percent_of_their_mean_size": 4.5}}}]}